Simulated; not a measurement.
{"formula": "Cd2ZnSe3", "space_group": "Imm2", "property": "point defect", "of": {"defect": "Se vacancy", "site": ["Se", "2b", 0, 0.5, 0.7237]}, "method": {"name": "HSE06 supercell at one k-point, with the atoms held where r²SCAN+rVV10 left them after a search in PBEsol, and corrected for its size", "program": "VASP 6.6.1, with our DFT code for the band gap and the permittivities, and pydefect 0.10.1 for the correction", "known_error": "Seven anion vacancies' levels were 0.5 eV from measured ones on average."}, "notes": ["Charges from +2 to −2 were calculated, in a supercell of 48 atoms whose images lie 10.3 Å apart. There, at one mean-value k-point, away from Γ, VASP relaxed 14 defect structures with PBEsol, and then, with r²SCAN+rVV10, the best at each charge that the defect held. A relaxation stops, often at its first step in the second functional, once it is predicted to gain under 4 meV more in the first or 8 meV in the second, and that gain is counted. One that runs out of steps may have up to 50 meV left. The size correction (after Kumagai and Oba) uses a static permittivity of 9.7 to 9.9 by axis. Of two sites it is on the one that is lowest at a charge of +2, by 0.09 eV in PBEsol. Its other charges were started only there, and on another site its levels may differ.", "VASP then ran HSE06 on six of the defect's structures and on the perfect cell, with the atoms held. Those are the states that were stable in r²SCAN or might become so, and the hybrid hasn't tested any other charge. The valence-band top is the perfect cell's highest level, moved by r²SCAN's step from its k-point to the true top, and the gap of 1.7 eV is HSE06's by our DFT code.", "The remaining notes are on the crystal's structure and ground state.", "The gap in r²SCAN+rVV10 is typically 20 to 30% too narrow, by our tests."], "structure": {"cell": {"a": 4.179, "b": 12.61, "c": 5.976}, "sites": [["Cd", "4d", 0, 0.3367, 0], ["Zn", "2a", 0, 0, 0.0014], ["Se", "2b", 0, 0.5, 0.7237], ["Se", "4d", 0, 0.1586, 0.7676]], "relaxed_in": "r²SCAN+rVV10", "starting_structure": "a calculated one from the Alexandria database"}, "values": {"host_band_gap_eV": 1.71, "stable_charges": [2, 0], "transition_levels": [{"charges": "+2/0", "above_valence_band_eV": 1.25, "below_conduction_band_eV": 0.46}]}, "ground_state": {"method": "r²SCAN+rVV10", "program": "our DFT code", "energy_above_hull_meV_per_atom": 8, "magnetic_order": "none"}, "notes_on_the_results": {"notes": ["As the Fermi level rises through the gap, the defect's charge goes from +2 to 0. (+2/0) lies 1.25 eV above the valence-band top and 0.46 eV below the conduction-band bottom. It takes more than one electron at once (negative U), and there the charge +1 lies 0.39 eV higher by a hydrogen-like estimate. No negative state was found to be stable in the gap.", "Counting from the valence-band top, the study from r²SCAN+rVV10's energies, in the same gap, has (+2/0) at 1.04 eV.", "At a charge of +2, its 2 nearest Zn (at first 2.48 Å away) move about 0.7 Å outwards, and its 2 nearest Cd (at first 2.64 Å away) move about 0.6 Å outwards. At a charge of 0, its 2 nearest Zn (at first 2.48 Å away) move about 0.5 Å outwards, and its 2 nearest Cd (at first 2.64 Å away) move about 0.75 Å inwards."]}, "run_times": {"this_property": ["Our DFT code, r²SCAN single point, 2 runs (6 atoms): 7 s (64 k-points) and 7 s (243 k-points) on 4 vCPUs.", "Our DFT code, r²SCAN single point with band energies (6 atoms, 64 k-points, bands at 78 k-points): 6 s on 16 vCPUs (AMD EPYC).", "Our DFT code, r²SCAN single point with band energies, 2 runs (6 atoms, bands at 4 k-points): 8 s (64 k-points) and 11 s (135 k-points) on 4 vCPUs.", "Our DFT code, HSE06 single point (6 atoms, 135 k-points): 52 s on 16 vCPUs (AMD EPYC).", "Our DFT code, r²SCAN DFPT Γ-point phonons, permittivity and Born charges with their ground state (6 atoms, 144 k-points, 576-point k-mesh for the density and further k-points of its own for the field's response): 87 s on 16 vCPUs (AMD EPYC).", "pydefect, finite-size charge corrections, 23 runs: 2 to 4 s each on 4 vCPUs, summing to 68 s.", "Its runs, timed or not, include those on the perfect crystal, and the semilocal search for the defect's structures."]}}